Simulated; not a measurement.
{"formula": "FeAl", "space_group": "P4/mmm", "property": "the elastic constants, and the bulk, shear and Young's moduli, in a hybrid", "method": {"name": "small strains in a hybrid, starting from the crystal as relaxed in PBE0", "program": "dft", "run_in": "PBE0", "in_general": "The crystal is strained slightly along each independent direction, in the hybrid that relaxed it and its own magnetic order. Each cell's atoms are relaxed on a coarse k-mesh, and r²SCAN's change of stress on a fine one corrects for that, except in a magnetic or correlated insulator, or where a strain nearly closes r²SCAN's gap. The moduli are Hill's means at 0 K. The DFT code relaxes the crystal and each strained cell's atoms, and gives the stresses. Our own scripts combine them and fit the constants."}, "caution": "Some of these results are doubtful; see the notes after them.", "values": {"bulk_modulus_in_GPa": null, "shear_modulus_in_GPa": null, "Young's_modulus_in_GPa": null}, "structure": {"cell": {"a": 3.149, "c": 2.713}, "sites": [["Fe", "1a", 0, 0, 0], ["Al", "1d", 0.5, 0.5, 0.5]], "relaxed_in": "PBE0", "starting_structure": "a measured one from the Crystallography Open Database"}, "notes_on_the_results": {"notes": ["There are no reliable elastic constants in PBE0. A strained cell lies 2.1 meV per atom lower than it would if its stress were linear in the strain, so the stresses give no reliable elastic constants. That can happen where a strain lets an open shell's orbitals or spins settle into another state, or where the crystal is near an instability.", "A linear fit to the stresses all the same gives, in GPa, C₁₁ = 93.1, C₁₂ = 181, C₁₃ = 65.1, C₃₃ = 260, C₄₄ = 56.0, C₆₆ = 144 (atoms relaxed under strains of about 2%, x along a and y in the plane of a and b). By those the crystal would be mechanically unstable. These numbers may be far off, and don't count as results."]}, "run_times": {"this_calculation": ["r²SCAN relaxation in a fixed cell for the elastic constants, 5 runs (4 atoms, 7,803 k-points, spin-polarised, 1 step): 21 to 58 s each on 16 vCPUs, summing to 2.8 min.", "PBE0 relaxation in a fixed cell for the elastic constants, 5 runs (4 atoms, 432 k-points, spin-polarised, 1 step): 75 s to 2.6 min each on 16 vCPUs (Intel Xeon), summing to 9.2 min.", "r²SCAN single point for the elastic constants, 9 runs (4 atoms, spin-polarised): from 7 s (432 k-points) to 16 s (686 k-points) on 4 vCPUs (Intel Xeon), summing to 96 s.", "r²SCAN single point for the elastic constants, 5 runs (4 atoms, 7,803 k-points, spin-polarised): 9 to 22 s each on 16 vCPUs, summing to 90 s.", "PBE0 single point for the elastic constants, 4 runs (4 atoms, 686 k-points, spin-polarised): 2.3 to 3.5 min each on 16 vCPUs, summing to 11 min.", "Together these used 6.6 vCPU-hours."]}}